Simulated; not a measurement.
{"formula": "Sn8Sb3", "space_group": "R-3m", "property": "optical response and colour of a metal", "method": {"name": "r²SCAN+rVV10", "program": "dft", "known_error": "In our tests on 21 metals, its reflectance near 633 nm missed the measured one by 4 percentage points in the median, but by 19 to 28 in copper, TiN and AuAl₂, and in an earlier test by 38 in VN."}, "notes": ["The spectrum is that of independent particles, without local fields or spin–orbit coupling. The free electrons' damping isn't calculated, but taken as 0.1 eV. The transitions between bands are smeared by 0.1 eV, and their lifetimes, which would smooth peaks and dips, are left out.", "A reflectance is a flat surface's at normal incidence, and the colour is that of its mirror reflection in daylight. They and ε are means over polarisations. The film is free-standing and has that mean ε, and the sunlight is AM1.5G. The sphere is far smaller than the wavelength, and a value for a range is a mean over photon energy.", "The lowest plasmon is taken as the first energy at which ε₁ rises through zero with an ε₂ under 2, or under 5 if that zero is sharp. The strongest peak of energy loss can lie far higher. Over 8 eV ε₁ often grazes zero, so the plasmon can be many eV wide, and another zero could have counted. Its energy hasn't been tested against measurement."], "structure": {"cell": {"a": 4.294, "c": 58.667}, "sites": [["Sn", "6c", 0, 0, 0.0906], ["Sn", "6c", 0, 0, 0.1822], ["Sn", "6c", 0, 0, 0.3634], ["Sn", "6c", 0, 0, 0.4554], ["Sb", "3a", 0, 0, 0], ["Sb", "6c", 0, 0, 0.272]], "relaxed_in": "r²SCAN+rVV10", "starting_structure": "a calculated one from the Alexandria database"}, "values": {"unscreened_plasma_energy_of_free_electrons_eV": 7.43, "least_unscreened_plasma_energy_over_polarisations_eV": 7.31, "polarisation_of_plasmon_and_onset": "none, as they are those of the mean ε", "lowest_plasmon_eV": 14.3, "interband_onset_eV": null, "reflectance_percent": {"450 nm": 88, "550 nm": 89, "633 nm": 88, "650 nm": 88}, "permittivity_at_633_nm": {"ε1": -38, "ε2": 16}, "interband_ε2": {"0.5 eV": 166, "0.75 eV": 80, "1 eV": 75, "1.25 eV": 49, "1.5 eV": 31, "2 eV": 15, "3 eV": 4.3, "5 eV": 3.8}, "plasmonic_quality_−ε1/ε2_at_633_nm": 2.3, "colour_CIELAB": {"L*": 95, "a*": 0, "b*": 0, "C*": 1}, "sunlight_absorbed_by_an_opaque_piece_percent": 12, "daylight_through_a_10_nm_film_percent": 17, "width_of_hyperbolic_range_eV": 0.0, "absorption_of_a_small_sphere_in_water_um2_per_um3": {"400 to 700 nm": 4.9, "700 to 1350 nm": 1.1}, "mean_interband_ε2_from_800_to_2500_nm": 71}, "ground_state": {"method": "r²SCAN+rVV10", "program": "dft", "energy_above_hull_meV_per_atom": 49, "magnetic_order": "none"}, "notes_on_the_results": {"notes": ["The free electrons' plasma energy is 7.43 eV (7.5 across c and 7.3 along c). With the transitions between bands, the lowest plasmon lies at 14.30 eV, where the mean ε₁ rises through zero and ε₂, with the free electrons' part, is 0.20.", "Up to 8 eV, the mean ε₂ of the transitions between bands has a local peak of 6.2 at 5.8 eV. It is already over 1 at 0.3 eV, the lowest energy that is looked at, so no onset is given. A clear window, in which it stays under 1 just above the plasmon, is looked for only where the plasmon lies under 5 eV.", "Between 0.5 and 5 eV, a small sphere of it in water absorbs with its most prominent peak at 4.52 eV, where its cross-section for each volume is 355 μm² per μm³ and ε is −3.4 + 1.3i for the polarisation that absorbs most. The sphere's plasmon needs ε₁ near −3.5 and a small ε₂."]}, "run_times": {"this_property": ["r²SCAN+rVV10 single point with independent-particle optics (11 atoms, 200 k-points, 165 bands, k·p interpolation between the k-points): 2.5 min on 4 vCPUs (AMD EPYC)."]}}